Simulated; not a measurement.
{"formula": "Er2Ru3Si5", "space_group": "Ibam", "property": "Bader charges", "method": {"name": "r²SCAN, with Bader's analysis of the density", "program": "our DFT code", "known_error": "In our tests on ten compounds of lanthanides with 4f in the core, our DFT code's charge on the lanthanide was 0.03 to 0.08 e higher than VASP's, and no other element's differed by more."}, "notes": ["Sites are numbered by element in the order of the structure's list, and are given only where an element's atoms differ by 0.05 e or more.", "A Bader charge is not an oxidation state: in a salt it's usually smaller, and in an alloy it also counts how the atoms share the space.", "Our own script averages the atoms' charges, and gives any maximum of the density on a bond between two like atoms of a non-metal or metalloid to those atoms.", "Electrons between the atoms, as in an electride, count as an atom's unless the density has a maximum there.", "The remaining notes are on the crystal's structure and ground state.", "Er is calculated as trivalent, with its 4f electrons held in the core, so their moment and levels are left out. Its PAW file is pslibrary's, regenerated with an added f projector that was set by agreement with VASP."], "structure": {"cell": {"a": 9.54, "b": 12.08, "c": 5.543}, "sites": [["Er", "8j", 0.2319, 0.364, 0], ["Ru", "4a", 0, 0, 0.25], ["Ru", "8j", 0.0928, 0.6463, 0], ["Si", "4b", 0.5, 0, 0.25], ["Si", "8g", 0, 0.2076, 0.25], ["Si", "8j", 0.169, 0.0957, 0]], "relaxed_in": "r²SCAN", "starting_structure": "a calculated one from the Materials Project"}, "values": {"mean_charges_e": {"Er": 1.66, "Ru": -1.2, "Si": 0.06}, "charges_of_unlike_sites_e": {"Ru1": -0.9, "Ru2": -1.35, "Si1": 0.29, "Si2": -0.03, "Si3": 0.03}, "mean_basin_volumes_Å3": {"Er": 14.7, "Ru": 19.3, "Si": 14.5}}, "ground_state": {"method": "r²SCAN", "program": "our DFT code", "energy_above_hull_meV_per_atom": 0, "magnetic_order_without_4f_moments": "none"}, "run_times": {"this_property": ["Our DFT code, r²SCAN single point with Bader charges (20 atoms, 288 k-points): 37 s on 16 vCPUs (AMD EPYC)."]}}